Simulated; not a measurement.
{"formula": "Hf2Ti3Rh", "space_group": "R-3m", "property": "relaxed structure and formation energy", "method": {"name": "r²SCAN", "program": "dft", "known_error": "On alloys and other crystals with few anions or none in our tests, it missed measured formation enthalpies by 0.05 eV per atom and volumes by 1.5% on average. Its competing phases and elements may have used any of our builds. Put on one zero, their energies agreed within 0.13 meV per atom in nine of ten, but about one magnetic run in fifty ended in another state."}, "notes": ["A learned potential took the relaxation's first steps, and DFT finished it. No distortion of lower symmetry was looked for, except any that an order of spins or orbitals brings, so the crystal may be unstable against one.", "The values with spin–orbit coupling rest on a further run, with no atom moved. All the others leave it out.", "The hull is built from a list of measured and predicted phases of these elements, in the same method. Most of those were relaxed by a learned potential and then loosely by DFT, which in a few left the potential's cell as it was.", "In our tests the cohesive energies of 22 transition metals missed by 0.4 eV per atom on average, and a compound carries its elements' errors in proportion.", "The states at the Fermi level are averaged over about 0.1 eV.", "The formation energy is relative to hcp Hf, ω-Ti (lower in r²SCAN than its usual form) and fcc Rh.", "Our list of phases has no other structure of this formula, so none was compared."], "structure": {"cell": {"a": 5.546, "c": 12.131}, "sites": [["Hf", "6c", 0, 0, 0.3759], ["Ti", "9d", 0.5, 0, 0.5], ["Rh", "3a", 0, 0, 0]], "relaxed_in": "r²SCAN", "before_relaxation": {"source": "a guess, made by putting other elements into another crystal's structure, and relaxing or resizing it with learned potentials", "space_group": "R-3m", "cell": {"a": 5.57, "c": 12.197}, "sites": [["Hf", "6c", 0, 0, 0.3773], ["Ti", "9d", 0.5, 0, 0.5], ["Rh", "3a", 0, 0, 0]]}}, "values": {"formation_energy_eV_per_atom": -0.352, "energy_above_hull_meV_per_atom": 0, "cohesive_energy_eV_per_atom": 5.72, "band_gap_eV": 0.0, "states_at_fermi_level_per_eV_per_atom": 1.31, "unenhanced_sommerfeld_coefficient_mJ_per_K2_per_mol_of_atoms": 3.08, "density_g_per_cm3": 9.3, "volume_Å3_per_atom": 17.95, "magnetic_order": "none", "formation_energy_with_spin_orbit_eV_per_atom": -0.356, "band_gap_with_spin_orbit_eV": 0.0, "states_at_fermi_level_with_spin_orbit_per_eV_per_atom": 1.26, "dimensions_of_bonding": 3, "is_polar": false, "nearest_neighbours_Å": {"Ti–Rh": 2.58, "Hf–Ti": 3.0}, "neighbours": {"Hf": "9 Ti (3 at 3.00 and 6 at 3.16 Å), 4 Hf (1 at 3.01 and 3 at 3.36 Å) and 3 Rh at 3.24 Å", "Ti": "2 Rh at 2.58 Å, 4 Ti at 2.77 Å and 6 Hf (2 at 3.00 and 4 at 3.16 Å) [icosahedron]", "Rh": "6 Ti at 2.58 Å and 6 Hf at 3.24 Å [icosahedron]"}, "lowest_mixture_of_other_formulas": [{"formula": "Ti2Rh", "space_group": "I4/mmm", "share_of_atoms": 0.5, "formation_energy_eV_per_atom": -0.667, "structure_is_from": "the Materials Project"}, {"formula": "HfTi2", "space_group": "P6/mmm", "share_of_atoms": 0.25, "formation_energy_eV_per_atom": -0.017, "structure_is_from": "OQMD"}, {"formula": "Hf", "share_of_atoms": 0.25}], "energy_above_that_mixture_meV_per_atom": -14}, "notes_on_the_results": {"notes": ["The relaxed crystal is itself among the listed phases, one built by analogy with a form of Hf₂V₃Rh.", "No lower state came from starting with parallel or opposed spins."]}, "run_times": {"relaxation_and_ground_state": ["The learned potential PET-MAD, first guess at the structure, which DFT may not use (6 atoms): 15 s on 4 vCPUs (AMD EPYC).", "r²SCAN single point, 16 runs: from 5 s (6 atoms, 7×7×7 k-mesh, light settings) to 34 s (6 atoms, 7×7×7 k-mesh, spin-polarised, light settings) on 4 vCPUs (AMD EPYC), summing to 4.9 min.", "r²SCAN single point, 3 runs (12 atoms, spin-polarised, light settings): from 22 s to 26 s (both of those: 200 k-points) on 16 vCPUs (AMD EPYC), summing to 71 s.", "r²SCAN relaxation (6 atoms, 7×7×7 k-mesh, 5 steps): 12 s on 4 vCPUs (AMD EPYC).", "r²SCAN single point with band energies (6 atoms, 484 k-points, bands at 247 k-points): 21 s on 4 vCPUs (AMD EPYC).", "r²SCAN single point with density of states (6 atoms, 243 k-points, 1,944-point k-mesh for the density of states): 19 s on 4 vCPUs (AMD EPYC).", "r²SCAN+SOC single point with density of states (6 atoms, 243 k-points, 1,944-point k-mesh for the density of states): 20 s on 16 vCPUs (AMD EPYC).", "Together these used 48 vCPU-minutes."]}}